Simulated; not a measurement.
{"formula": "CdTe", "space_group": "F-43m", "property": "core-level shift in X-ray photoemission", "of": {"line": "Cd 3d", "reference": "cadmium, in space group 194"}, "method": {"name": "r²SCAN without spin–orbit coupling, with a core electron taken out of one atom in a supercell of 32 atoms, and the valence electrons relaxed (ΔSCF). Our own script subtracts the reference crystal's result", "program": "VASP 6.6.1, with our DFT code and pydefect 0.10.1 for a charged supercell's images", "known_error": "In our tests on 31 lines of mostly covalent crystals with a gap and no oxygen or halogen, it missed the measured shifts by 0.3 eV on average, usually too high, and by about 0.9 in diamond, AlN and ZnS, while in ionic oxides most shifts were about 1 eV too high."}, "notes": ["The hole leaves the supercell charged. The screening part includes a correction of +0.27 eV for its periodic images, with the electrons' permittivity of 7.5 that our DFT code gives in r²SCAN.", "Counted from the valence band's top, as the known error's measurements of such crystals are too, a shift tells as much of that top as of the atom's charge. Counted from the Fermi level, as most spectra are, the line would lie higher by up to that top's real distance from the conduction band. The top is r²SCAN's, whose error differs between kinds of state, so a small shift between two crystals with unlike tops may be the functional's.", "If the valence band's top is mainly of the p states of Te, spin–orbit coupling would raise it, and the shift with it, by tenths of an eV.", "A positive shift is a higher binding energy than the reference's. The initial-state part is from the level's depth in the ground state, and the screening part is positive where the hole is screened less well than in the reference. Satellites, vibrations and surfaces are left out.", "The level's depth is from the crystal's own cell, and the screening part from two runs of the supercell with the same settings, with the hole and without. There the hole's atom is a species of its own, and the others may have softer PAW files.", "The reference was calculated at its measured structure.", "The remaining notes are on the crystal's structure and ground state.", "Without spin–orbit coupling, a narrow gap in r²SCAN+rVV10 of a compound of Sb, Te, Hg or Tl can be too wide as well as too narrow.", "With spin–orbit coupling a gap in r²SCAN+rVV10 is usually too narrow, so it needn't be nearer the real one than the gap without."], "values": {"binding_energy_from_the_valence_band_top_eV": 404.62, "binding_energy_shift_eV": -0.58, "initial_state_part_eV": -1.38, "screening_part_eV": 0.8, "counted_from": "the valence band's top", "reference_counted_from": "the Fermi level"}, "structure": {"cell": {"a": 6.52}, "sites": [["Cd", "4a", 0, 0, 0], ["Te", "4c", 0.25, 0.25, 0.25]], "relaxed_in": "r²SCAN+rVV10", "starting_structure": "a measured one from the Crystallography Open Database"}, "ground_state": {"method": "r²SCAN+rVV10", "program": "our DFT code", "energy_above_hull_meV_per_atom": 0, "magnetic_order": "none"}, "run_times": {"this_property": ["Our DFT code, r²SCAN DFPT permittivity and Born charges with their ground state (2 atoms, 7×7×7 k-mesh, 10×10×10 k-mesh for the density and further k-points of its own for the field's response): 26 s on 4 vCPUs (AMD EPYC).", "pydefect, image-charge correction: 1 s on 4 vCPUs (AMD EPYC).", "Its runs, timed or not, include those on its reference."]}}